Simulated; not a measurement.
{"formula": "Rb2MnVS4", "space_group": "Fddd", "property": "relaxed structure and formation energy", "method": {"name": "r²SCAN+rVV10", "program": "dft"}, "notes": ["A learned potential took the relaxation's first steps, and DFT finished it. No distortion of lower symmetry was looked for, except any that an order of spins or orbitals brings, so the crystal may be unstable against one.", "The hull is built from a list of measured and predicted phases of these elements, in the same method. Most of those were relaxed by a learned potential and then loosely by DFT, which in a few left the potential's cell as it was.", "In our tests the cohesive energies of 22 transition metals missed by 0.4 eV per atom on average, and a compound carries its elements' errors in proportion.", "Our list of phases has no other structure of this formula, so none was compared.", "Its gap is called direct or indirect in the zone of the magnetic cell, which is twice as large as the crystal's primitive cell and folds its bands.", "Without a U, the gap in r²SCAN+rVV10 of a compound with moments on an open d shell can be several times too narrow.", "r²SCAN+rVV10 can choose the wrong magnetic order, or give one to a crystal that really has none."], "structure": {"origin_choice": 2, "cell": {"a": 5.539, "b": 13.302, "c": 23.61}, "sites": [["Rb", "16g", 0.125, 0.125, 0.3011], ["Mn", "8a", 0.125, 0.125, 0.125], ["V", "8b", 0.125, 0.125, 0.625], ["S", "32h", 0.1052, 0.2773, 0.822]], "relaxed_in": "r²SCAN+rVV10", "before_relaxation": {"source": "a calculated one from the Alexandria database", "space_group": "Fddd", "origin_choice": 2, "cell": {"a": 5.485, "b": 13.745, "c": 24.31}, "sites": [["Rb", "16g", 0.125, 0.125, 0.3009], ["Mn", "8a", 0.125, 0.125, 0.125], ["V", "8b", 0.125, 0.125, 0.625], ["S", "32h", 0.1091, 0.2804, 0.8232]]}}, "values": {"formation_energy_eV_per_atom": -1.294, "energy_above_hull_meV_per_atom": 45, "cohesive_energy_eV_per_atom": 4.09, "band_gap_eV": 0.43, "gap_is_direct": false, "least_direct_gap_eV": 0.71, "density_g_per_cm3": 3.09, "volume_Å3_per_atom": 27.18, "magnetic_order": "antiferromagnetic", "kind_of_order_is_decided_in_this_method": true, "net_moment_μB_per_formula_unit": 0.0, "dimensions_of_bonding": 3, "is_polar": false, "nearest_neighbours_Å": {"V–S": 2.21, "Mn–S": 2.34, "Rb–S": 3.38}, "neighbours": {"Rb": "8 S at 3.38 to 3.62 Å", "Mn": "4 S at 2.34 Å and 2 V at 2.77 Å [MnS₄ tetrahedron, angles 101 to 115°]", "V": "4 S at 2.21 Å and 2 Mn at 2.77 Å [VS₄ tetrahedron]", "S": "1 V at 2.21 Å, 1 Mn at 2.34 Å (V–S–Mn 75°) and 4 Rb at 3.38 to 3.62 Å"}, "lowest_mixture_of_other_formulas": [{"formula": "Rb3VS4", "space_group": "Pnma", "share_of_atoms": 0.5, "formation_energy_eV_per_atom": -1.405, "structure_is_from": "the Materials Project"}, {"formula": "Rb2Mn3S4", "space_group": "Ibam", "share_of_atoms": 0.281, "formation_energy_eV_per_atom": -1.315, "structure_is_from": "the Materials Project"}, {"formula": "MnV2S4", "space_group": "C2/m", "share_of_atoms": 0.219, "formation_energy_eV_per_atom": -1.218, "structure_is_by_analogy": true}], "energy_above_that_mixture_meV_per_atom": 45}, "notes_on_the_results": {"notes": ["Through its 4 S, Mn shares edges with 2 V. Through its 4 S, V shares edges with 2 Mn. That count leaves out Rb.", "The formation energy is relative to bcc Rb, antiferromagnetic δ-Mn (lower in r²SCAN+rVV10 than its usual form), bcc V and orthorhombic S₈."], "on_the_method": {"known_error": "On compounds with a large volume per atom in our tests, it missed measured formation enthalpies by 0.06 eV per atom and volumes by 1.7% on average. Its competing phases and elements may have used any of our builds. Put on one zero, their energies agreed within 0.13 meV per atom in nine of ten, but about one magnetic run in fifty ended in another state."}}, "run_times": {"relaxation_and_ground_state": ["The learned potential PET-OMat, first guess at the structure, which DFT may not use (16 atoms): 9 s on 4 vCPUs (AMD EPYC).", "r²SCAN+rVV10 single point (16 atoms, 20 k-points, spin-polarised): 12 min on 4 vCPUs (Intel Xeon).", "r²SCAN+rVV10 single point (16 atoms, 48 k-points, spin-polarised, light settings): 23 s on 16 vCPUs (Intel Xeon).", "r²SCAN+rVV10 relaxation, 2 runs (spin-polarised, 6 steps): 17 s (16 atoms, 48 k-points) and 25 s (32 atoms, 24 k-points) on 16 vCPUs (AMD EPYC).", "r²SCAN+rVV10 single point, 14 runs (spin-polarised): from 12 s (16 atoms, 48 k-points, light settings) to 83 s (32 atoms, 36 k-points, light settings) on 16 vCPUs, summing to 7.5 min.", "r²SCAN+rVV10 single point with band energies, 2 runs (32 atoms, 60 k-points, spin-polarised): 2.0 min (bands at 29 k-points) and 3.1 min (bands at 71 k-points) on 16 vCPUs (Intel Xeon).", "Together these used 4.4 vCPU-hours."]}}